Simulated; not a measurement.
{"formula": "AlN", "crystal": "AlN", "space_group": "P6_3mc", "property": "how much a point defect lowers the lattice thermal conductivity", "of": {"defect": "Sr on Al's site", "site": "2b (0.3333, 0.6667, 0.0017)", "charge": -1, "unpaired_electrons": 0, "guest's_distance_from_that_site_in_r²SCAN_Å": 0.06, "masses_amu": {"Sr": 87.6, "Al": 27.0}, "1e20_per_cm3_as_percent_of_the_atoms": 0.1}, "series": ["Defects on Al's site in AlN, at a charge of −1, as scatterers of heat", "Sr on Al's site in AlN, at each charge, as a scatterer of heat", "Sr on Al's site in different crystals, at a charge of −1, as a scatterer of heat"], "method": {"programs": "VASP 6.6.1 for the forces, phono3py 4.13 for three-phonon scattering and the Boltzmann equation, FourPhonon 1.3 for four-phonon scattering, and our own scripts for the sum over the three lowest branches, isotope scattering (by Tamura's formula), relaxations, force constants and T-matrix", "steps": ["The defect's spin and starting structure were taken from a separate search of ours in VASP, among several structures. By that search's energies in r²SCAN, set against HSE06's band edges, this is its stable charge for Fermi levels from 1.68 to 5.6 eV above the valence-band top, in a gap of 5.6 eV.", "It was relaxed in r²SCAN in supercells of 72 and 192 sites, and from r²SCAN's structure in HSE06 and in PBEsol in 72, each at that method's own lattice constants, in a uniform background charge. Since one k-point can distort a defect in the small supercell, r²SCAN relaxed it there with 3 symmetric ones, and the force that one alone then leaves was taken out of the other two methods' relaxations. Its distances and stretching constants are given for the large supercell in r²SCAN, and for the small one in the other two.", "In each of those, force constants were calculated for the guest and its first neighbours, and for any far-moved or spin-bearing atoms and their neighbours, by moves of ±0.02 Å, with symmetry used for equivalent atoms. In r²SCAN's small supercell that was done for the nearest 18 atoms, out to about the second neighbours, and every method takes the outer ones' part from there. HSE06 and PBEsol take the change from the small supercell to the large one from r²SCAN. Further out, to about 9 Å, the change in the force constants comes from the defect's strain and the pure crystal's third-order constants.", "Each phonon's rate of scattering is the T-matrix's, which holds to all orders for one defect in an endless crystal (after Mingo and others, 2010). It's averaged over the defect's orientations, multiplied by the concentration, and added to the phonon's other rates. A rate that is given for a frequency is a weighted mean over the phonons within about 12% of it, each scaled to it as the fourth power (or within about 20% and as the square, for the pure crystal's). So near a sharp resonance it can be far from the rate at that very frequency. Mass and bonds interfere, so their separate parts don't add up to the whole. A resonance here is a frequency at which one scattering channel's phase shift rises through an odd multiple of π/2, where that channel scatters as strongly as it can. It may be sharp or very broad, and is counted only if the shift goes on by at least 0.1π before it falls back. The shifts are found with the crystal's spectrum smoothed over about 0.2% of its highest frequency, so a resonance that needs a sharper feature of that spectrum, such as a flat band's edge, isn't counted. In 200 tests on coarser grids of frequencies and wavevectors, 96% gave the same result within 3%. In the others the lowest resonance moved by up to 60%, or was found on only one grid.", "The pure crystal was relaxed in each method, at 0 K and with no thermal expansion. HSE06's was relaxed in r²SCAN with the hybrid's change in the forces and stress added, as found in a supercell of 72 atoms.", "Its harmonic force constants come from moving each atom by ±0.02 Å, in r²SCAN in a supercell of 192 atoms. HSE06's and PBEsol's are those, plus the method's own difference from r²SCAN in 72 atoms. Each supercell has one k-point, away from Γ, and a cutoff of 420 eV. The dipoles' long-range part has VASP's Born charges in PBEsol, and the electronic permittivity in r²SCAN from our DFT code. It's multiplied by 1.01 in HSE06 and 0.92 in PBEsol, as fitted to their distant force constants.", "Its third- and fourth-order constants were fitted to the forces in small, randomly shaken supercells, in r²SCAN and in PBEsol. HSE06 has no fit of its own. It takes r²SCAN's, with the third order multiplied by 0.99, the ratio of the two methods' cubic forces in one shaken supercell.", "The conductivity is the lattice's alone, with three-phonon, four-phonon and natural isotope scattering, and is a mean over directions unless one is named. Relaxation times were summed over a mesh of 10,625 wavevectors, except in the three lowest branches, which our own script summed over 6,000 distinct ones that crowd towards Γ. There the three- and four-phonon rates are interpolated, with the three-phonon ones near Γ calculated on meshes two and four times as fine. For longer waves than were calculated, both are taken to fall as the square of the frequency. What the full solution of the Boltzmann equation adds to the relaxation times' result was taken from a mesh of 2,025 wavevectors, and the tunnelling between branches was added."], "known_error": "This method missed our pass mark against measurements at 300 K. For 11 impurities that give few free carriers, r²SCAN's added thermal resistivity is typically off by a factor of 1.6, either way, where the mark was 1.5. The worst three are off by 2.5 to 3, and the conductivity itself typically by 22%. Of 21 pairs of their samples that differ clearly, 15 are in the right order. A twelfth impurity gave no result. It's much worse for dopants that give free carriers. For five in Si, 3C-SiC and GaN, the measured added resistivity is typically four times r²SCAN's, and can be far more, probably because the carriers' own scattering is left out. So these values aren't those of a crystal with that many free carriers. The change in the force constants is cut off beyond the nearest atoms, in every method alike. Against r²SCAN's own forces for a frozen sound wave, on ten dopants, that put the bonds' part of the scattering off by about 10% in the middle of the acoustic band, and by a typical factor of 1.5 (2.7 at worst) at the lowest frequencies tested, either way. Against published calculations of 12 defects, r²SCAN's added resistivity is within 40% for nine. For three shallow dopants it's about two to four times smaller than theirs, which we haven't explained."}, "results": {"r²SCAN": {"mean_conductivity_at_300_K_without_free_carriers_W_per_m_K": {"pure": 339, "1e17 per cm³": 336, "1e18 per cm³": 317, "1e19 per cm³": 244, "1e20 per cm³": 111, "1e21 per cm³": 31.4}, "defects_per_cm3_that_lower_it_by": {"a tenth": 1.8e+18, "half": 3.7e+19}, "with_1e20_defects_per_cm3": {"fall_at_300_K_percent": 67, "added_thermal_resistivity_at_300_K_m_K_per_kW": 6.0, "conductivity_at_300_K_with_part_of_the_scattering_W_per_m_K": {"the change of mass alone": 161, "the change of the bonds alone": 138}, "other_conductivities_W_per_m_K": {"across c, at 300 K": {"pure": 347, "with_defects": 111}, "along c, at 300 K": {"pure": 324, "with_defects": 112}, "at 200 K": {"pure": 724, "with_defects": 144}, "at 400 K": {"pure": 219, "with_defects": 91.8}, "at 600 K": {"pure": 129, "with_defects": 68.5}, "with boundaries that limit free paths to 20 nm, at 300 K": {"pure": 36.8, "with_defects": 27.2}, "with boundaries that limit free paths to 100 nm, at 300 K": {"pure": 103, "with_defects": 53.3}, "with boundaries that limit free paths to 1000 nm, at 300 K": {"pure": 227, "with_defects": 77.5}}, "below_which_half_of_the_heat_is_carried_by_relaxation_times_at_300_K": {"frequency_THz": {"pure": 5.4}, "free_path_nm": {"pure": 280}}, "mean_scattering_rates_of_phonons_at_300_K_per_ns": {"2 THz": {"by_the_defects": 5.0, "by_their_mass_alone": 0.71, "by_their_bonds_alone": 1.5, "in_the_pure_crystal": 3.2}, "3 THz": {"by_the_defects": 370, "by_their_mass_alone": 5.2, "by_their_bonds_alone": 13, "in_the_pure_crystal": 7.0}, "4 THz": {"by_the_defects": 200, "by_their_mass_alone": 31, "by_their_bonds_alone": 140, "in_the_pure_crystal": 13}, "6 THz": {"by_the_defects": 100, "by_their_mass_alone": 200, "by_their_bonds_alone": 170, "in_the_pure_crystal": 32}, "8 THz": {"by_the_defects": 120, "by_their_mass_alone": 60, "by_their_bonds_alone": 110, "in_the_pure_crystal": 63}, "12 THz": {"by_the_defects": 110, "by_their_mass_alone": 61, "by_their_bonds_alone": 60, "in_the_pure_crystal": 150}}}, "lowest_resonance": {"frequency_THz": 3.2}, "the_guest's_neighbours": [{"to": "3 N", "distance_Å": 2.29, "stretching_constant_eV_per_Å2": 9.1}, {"to": "1 N", "distance_Å": 2.36, "stretching_constant_eV_per_Å2": 7.1}], "Al's_neighbours_in_the_pure_crystal": [{"to": "3 N", "distance_Å": 1.89, "stretching_constant_eV_per_Å2": 9.0}, {"to": "1 N", "distance_Å": 1.9, "stretching_constant_eV_per_Å2": 8.2}], "principal_stiffnesses_against_moving_that_atom_alone_eV_per_Å2": {"Sr": [16.7, 17.7, 17.7], "Al in the pure crystal": [20.8, 23.0, 23.0]}}, "HSE06": {"mean_conductivity_at_300_K_without_free_carriers_W_per_m_K": {"pure": 334, "1e17 per cm³": 331, "1e18 per cm³": 313, "1e19 per cm³": 242, "1e20 per cm³": 111, "1e21 per cm³": 31.3}, "defects_per_cm3_that_lower_it_by": {"a tenth": 1.8e+18, "half": 3.8e+19}, "with_1e20_defects_per_cm3": {"fall_at_300_K_percent": 67, "added_thermal_resistivity_at_300_K_m_K_per_kW": 6.0, "conductivity_at_300_K_with_part_of_the_scattering_W_per_m_K": {"the change of mass alone": 159, "the change of the bonds alone": 137}, "other_conductivities_W_per_m_K": {"across c, at 300 K": {"pure": 342, "with_defects": 110}, "along c, at 300 K": {"pure": 320, "with_defects": 112}, "at 200 K": {"pure": 712, "with_defects": 143}, "at 400 K": {"pure": 216, "with_defects": 91.5}, "at 600 K": {"pure": 127, "with_defects": 68.2}, "with boundaries that limit free paths to 20 nm, at 300 K": {"pure": 36.8, "with_defects": 27.3}, "with boundaries that limit free paths to 100 nm, at 300 K": {"pure": 102, "with_defects": 53.3}, "with boundaries that limit free paths to 1000 nm, at 300 K": {"pure": 224, "with_defects": 77.4}}, "below_which_half_of_the_heat_is_carried_by_relaxation_times_at_300_K": {"frequency_THz": {"pure": 5.3}, "free_path_nm": {"pure": 280}}, "mean_scattering_rates_of_phonons_at_300_K_per_ns": {"2 THz": {"by_the_defects": 5.4, "by_their_mass_alone": 0.73, "by_their_bonds_alone": 1.6, "in_the_pure_crystal": 3.3}, "3 THz": {"by_the_defects": 430, "by_their_mass_alone": 5.4, "by_their_bonds_alone": 14, "in_the_pure_crystal": 7.1}, "4 THz": {"by_the_defects": 190, "by_their_mass_alone": 32, "by_their_bonds_alone": 160, "in_the_pure_crystal": 14}, "6 THz": {"by_the_defects": 100, "by_their_mass_alone": 200, "by_their_bonds_alone": 160, "in_the_pure_crystal": 32}, "8 THz": {"by_the_defects": 120, "by_their_mass_alone": 60, "by_their_bonds_alone": 110, "in_the_pure_crystal": 65}, "12 THz": {"by_the_defects": 110, "by_their_mass_alone": 61, "by_their_bonds_alone": 59, "in_the_pure_crystal": 150}}}, "lowest_resonance": {"frequency_THz": 3.2}, "the_guest's_neighbours": [{"to": "3 N", "distance_Å": 2.26, "stretching_constant_eV_per_Å2": 10.0}, {"to": "1 N", "distance_Å": 2.34, "stretching_constant_eV_per_Å2": 7.6}], "Al's_neighbours_in_the_pure_crystal": [{"to": "3 N", "distance_Å": 1.89, "stretching_constant_eV_per_Å2": 8.8}, {"to": "1 N", "distance_Å": 1.9, "stretching_constant_eV_per_Å2": 7.9}], "principal_stiffnesses_against_moving_that_atom_alone_eV_per_Å2": {"Sr": [16.4, 17.7, 17.7], "Al in the pure crystal": [20.6, 22.8, 22.8]}}, "PBEsol": {"mean_conductivity_at_300_K_without_free_carriers_W_per_m_K": {"pure": 308, "1e17 per cm³": 306, "1e18 per cm³": 289, "1e19 per cm³": 224, "1e20 per cm³": 103, "1e21 per cm³": 29.1}, "defects_per_cm3_that_lower_it_by": {"a tenth": 1.9e+18, "half": 3.9e+19}, "with_1e20_defects_per_cm3": {"fall_at_300_K_percent": 67, "added_thermal_resistivity_at_300_K_m_K_per_kW": 6.5, "conductivity_at_300_K_with_part_of_the_scattering_W_per_m_K": {"the change of mass alone": 147, "the change of the bonds alone": 127}, "other_conductivities_W_per_m_K": {"across c, at 300 K": {"pure": 314, "with_defects": 102}, "along c, at 300 K": {"pure": 297, "with_defects": 105}, "at 200 K": {"pure": 644, "with_defects": 131}, "at 400 K": {"pure": 201, "with_defects": 85.2}, "at 600 K": {"pure": 118, "with_defects": 63.6}, "with boundaries that limit free paths to 20 nm, at 300 K": {"pure": 35.5, "with_defects": 26.5}, "with boundaries that limit free paths to 100 nm, at 300 K": {"pure": 97.6, "with_defects": 51.4}, "with boundaries that limit free paths to 1000 nm, at 300 K": {"pure": 211, "with_defects": 74.2}}, "below_which_half_of_the_heat_is_carried_by_relaxation_times_at_300_K": {"frequency_THz": {"pure": 5.2}, "free_path_nm": {"pure": 260}}, "mean_scattering_rates_of_phonons_at_300_K_per_ns": {"2 THz": {"by_the_defects": 7.2, "by_their_mass_alone": 0.86, "by_their_bonds_alone": 1.9, "in_the_pure_crystal": 3.7}, "3 THz": {"by_the_defects": 610, "by_their_mass_alone": 6.6, "by_their_bonds_alone": 18, "in_the_pure_crystal": 7.8}, "4 THz": {"by_the_defects": 140, "by_their_mass_alone": 43, "by_their_bonds_alone": 240, "in_the_pure_crystal": 15}, "6 THz": {"by_the_defects": 100, "by_their_mass_alone": 150, "by_their_bonds_alone": 140, "in_the_pure_crystal": 36}, "8 THz": {"by_the_defects": 120, "by_their_mass_alone": 63, "by_their_bonds_alone": 110, "in_the_pure_crystal": 70}, "12 THz": {"by_the_defects": 100, "by_their_mass_alone": 57, "by_their_bonds_alone": 50, "in_the_pure_crystal": 180}}}, "lowest_resonance": {"frequency_THz": 3.1}, "the_guest's_neighbours": [{"to": "3 N", "distance_Å": 2.26, "stretching_constant_eV_per_Å2": 9.6}, {"to": "1 N", "distance_Å": 2.34, "stretching_constant_eV_per_Å2": 7.1}], "Al's_neighbours_in_the_pure_crystal": [{"to": "3 N", "distance_Å": 1.89, "stretching_constant_eV_per_Å2": 8.8}, {"to": "1 N", "distance_Å": 1.9, "stretching_constant_eV_per_Å2": 7.9}], "principal_stiffnesses_against_moving_that_atom_alone_eV_per_Å2": {"Sr": [15.6, 16.9, 16.9], "Al in the pure crystal": [19.6, 21.8, 21.8]}}}, "agreement": "At 300 K, 1e20 of these defects per cm³ lower the mean conductivity by 67% in r²SCAN, 67% in HSE06 and 67% in PBEsol. So the methods agree closely on the added resistivity, whose largest value is 1.07 times the smallest. Beside that of the Al that it replaces, the guest's mean stiffness is 22% lower in r²SCAN, 22% lower in HSE06 and 22% lower in PBEsol. In every method the changes of mass and of the bonds scatter about equally. The lowest resonance is at 3.2 THz in r²SCAN, 3.2 THz in HSE06 and 3.1 THz in PBEsol.", "structure": {"host": {"cell_in_Å": {"r²SCAN": {"a": 3.105, "c": 4.976}, "HSE06": {"a": 3.104, "c": 4.975}, "PBEsol": {"a": 3.113, "c": 4.982}}, "sites_in_r²SCAN": [["Al", "2b", 0.3333, 0.6667, 0.0017], ["N", "2b", 0.3333, 0.6667, 0.3833]], "starting_structure": "a measured one from the Crystallography Open Database"}, "the_guest's_place_in_r²SCAN_as_fractions_of_the_cell": [0.333, 0.666, 0.013], "nearby_atoms_in_r²SCAN_in_Å_from_the_guest_with_x_along_a_and_y_in_the_plane_of_a_and_b": [["Sr", 0.0, 0.0, 0.0], ["N", 1.87, -1.07, -0.78], ["N", 0.0, 2.15, -0.78], ["N", -1.86, -1.07, -0.78], ["N", 0.0, 0.0, 2.36], ["N", 0.0, 0.0, -3.09], ["Al", 1.59, -0.91, 2.55], ["Al", 0.0, 1.83, 2.55], ["Al", -1.59, -0.91, 2.55], ["Al", -1.56, 2.76, -0.07], ["Al", 1.61, -2.73, -0.07], ["Al", 3.17, -0.03, -0.07], ["Al", 1.56, 2.76, -0.07], ["Al", -3.17, -0.03, -0.07], ["Al", -1.61, -2.73, -0.07], ["Al", 1.61, -0.93, -2.59], ["Al", 0.0, 1.86, -2.59], ["Al", -1.61, -0.93, -2.59]]}, "notes": {"on all the methods": ["These values are for this defect alone, spread at random, with no clusters or precipitates. The higher concentrations may be far more than the crystal can dissolve.", "A charged defect comes with free carriers or with other defects that balance its charge, and their own scattering is left out, as is any heat that carriers conduct. For a shallow dopant, the free carriers can scatter more than the dopant does.", "The charge's pull on the ions is included only within the supercell. In 16 tests in r²SCAN, carrying it on to 11 Å by Coulomb's law typically raised the added resistivity by about 10% (from −4 to +21%), so it's probably a little low here, unless other charges screen that pull. The rates at the lowest frequencies typically rose by half, and at most nearly threefold, while some others fell. In 56 more tests it moved the lowest resonance by over 10% in about a tenth, and at most by a factor of two.", "Spin–orbit coupling is left out.", "In r²SCAN, the added resistivity at 1e20 per cm³ changes by 2% without the finest mesh of wavevectors, by relaxation times, and by 0.12% if the second neighbours' own force constants come from the strain alone.", "The pure crystal's own force constants and scattering rates were calculated once beforehand, in 203 core-hours, which the runs below leave out.", "VASP prints its BRMIX warning once in a charged cell's first, rough run, since that starts from neutral atoms' density. That one is harmless."]}, "run_times": ["r²SCAN relaxation in VASP, 2 runs (72 to 192 atoms): 655 to 867 s each on 32 vCPUs (AMD EPYC, Intel Xeon).", "r²SCAN relaxation in VASP (72 atoms): 81 s on 16 vCPUs (AMD EPYC).", "r²SCAN force constants in VASP (72 atoms): 1,486 s on 16 vCPUs (AMD EPYC).", "the change in the force constants, and the supercell's stability, 4 runs: 1 to 3 s each on 4 vCPUs (AMD EPYC, Intel Xeon).", "r²SCAN force constants in VASP, 3 runs (192 atoms): 1,277 to 2,033 s each on 32 vCPUs (AMD EPYC, Intel Xeon).", "the T-matrix, and the Boltzmann equation in phono3py, 3 runs: 200 to 374 s each on 16 vCPUs (AMD EPYC, Intel Xeon).", "the scattering's phase shifts, for any resonances, 3 runs: 85 to 99 s each on 16 vCPUs (AMD EPYC).", "HSE06 relaxation in VASP (72 atoms): 505 s on 16 vCPUs (AMD EPYC).", "HSE06 force constants in VASP, 2 runs (72 atoms): 581 to 2,437 s each on 16 vCPUs (AMD EPYC, Intel Xeon).", "PBEsol relaxation in VASP (72 atoms): 105 s on 16 vCPUs (AMD EPYC).", "PBEsol force constants in VASP (72 atoms): 447 s on 16 vCPUs (AMD EPYC)."]}